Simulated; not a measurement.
{"material": "amorphous SiO₂/largely crystalline HfO₂ with an oxide layer of 50% Mg and 50% Zr", "family": "dipole layers between amorphous silica and largely crystalline hafnia", "design": {"dopant": "Zr", "codopant": "Mg", "share": 50}, "added_cations_1e14_per_cm2": {"Mg": 3.63, "Zr": 3.63}, "method": "Learned potentials made this structure. NEP89 quenched the two films, and PET-MAD relaxed them, and then, with every mass set to 25 u, melted the middle of the stack at 5000 K, held it at 3200 K for 4.5 ps, cooled it to 1400 K in 9 ps and then to 100 K, and relaxed it. r²SCAN at 500 eV (PAW, Γ point, dipole correction) then relaxed it for up to 12 steps, towards 0.12 eV/Å. Atoms tagged 0 stayed where the potentials put them, and those tagged 2 moved as one body. The undoped stacks' and crystalline oxides' values were calculated beforehand in the DFT code, with the same PAW files. A threshold shift is the vacuum step of a blank, which is the same stack with a layer of HfO₂, less this stack's.", "check_against_measurements": "This method missed its check: for six elements, differences between mean shifts were 0.32 V off, where 0.25 was allowed and predicting no change gives 0.44. That supports a large change's direction, and not its size. The other quantities are unchecked. No measured shift was compared for Zr.", "limits": "There is no silicon channel, gate metal or fixed charge, and the layer was put at the interface by hand. The potentials have no explicit long-range electrostatics. PET-MAD's energies favour large dipoles more than r²SCAN's do, so it probably exaggerates differences between layers. The slab's free faces can set its gap. The melt's height is fixed by an assumed volume for each oxide, which the added thickness mostly repeats.", "note": "This is one small glass. Its step scatters from glass to glass by 0.6 to 1.2 V, depending on the layer, so only the mean of many is a prediction. A state's shares are as the DFT code divides it among the atoms, and another division would give other shares.", "zero_of_the_shifts": "The blank only adds HfO₂ to HfO₂, which should shift nothing, yet its vacuum step lies 0.26 ± 0.05 V from that of the stack with no layer, for an unknown cause. So the zero of these shifts is unsure by about that much, and those from the blank were mostly more negative than the measured ones. This layer's mean shift is negative from the blank and positive from the stack with no layer, so the calculation doesn't show which way it moves a threshold.", "threshold_shift_of_all_cells_V": {"mean": -0.186, "standard_error": 0.068, "cells": 127, "mean_from_the_stack_with_no_layer": 0.075}, "r2SCAN": {"vacuum_step_hafnia_less_silica_eV": -0.535, "slab_gap_eV": 4.228, "highest_filled_state_shares": {"Si": 0.0, "O": 0.95, "Hf": 0.04, "Zr": 0.0, "Mg": 0.0}, "lowest_empty_state_shares": {"Si": 0.01, "O": 0.37, "Hf": 0.11, "Zr": 0.5, "Mg": 0.01}, "threshold_shift_V": -1.091, "largest_force_left_eV_per_angstrom": 0.288, "dopants": {"Mg": {"effective_coordination_number": 4.29, "oxygen_bond_angstrom": 2.045, "share_of_its_oxygens_on_Si": 0.47, "share_of_its_oxygens_on_Hf": 0.53}, "Zr": {"effective_coordination_number": 4.95, "oxygen_bond_angstrom": 2.066, "share_of_its_oxygens_on_Si": 0.42, "share_of_its_oxygens_on_Hf": 0.63}}, "Si_O_Si_bridges": 43, "oxygens_on_one_Si": 11, "O_O_bonds": 0}, "structure_from_the_learned_potentials": {"cell_angstrom": [10.5, 10.5, 28.0], "elements": "Si Si O O Si O O Si O Si Si Si O O O O Si Si O O O O Si O O O O O Si O Si O O O O O Si O Si O Si O O O O O O O O O Si O Si Si Si Si O Si O O O O O Si Si O O O O O O Si O O O O O O Hf O O O O O Hf O O Hf O Hf O O Hf O O O Hf Hf O Hf Hf O O Hf O O O O Hf Hf O Hf Hf Hf O O O O Hf O O O O O O O Hf O Hf Hf O O Hf O O O O Hf Hf Hf O Hf O O Zr O Mg O O O O Zr Mg O O O Mg O O Mg Zr O O Zr", "tags": "10011110111001011101001010100101101010011100011111101000111000010011101011221221211222222111112112122221121222212121111222111111212221212121112211111111111111111111", "positions_angstrom": [[6.587, 0.929, 13.913], [10.06, 7.42, 6.136], [2.42, 7.739, 7.274], [3.636, 8.219, 9.662], [10.466, 9.282, 11.471], [0.693, 3.417, 9.308], [3.953, 4.391, 9.85], [6.4, 3.985, 6.682], [5.926, 10.172, 10.59], [3.308, 1.197, 11.443], [8.706, 1.346, 11.68], [7.18, 6.887, 5.829], [9.618, 8.591, 7.188], [2.518, 1.801, 12.718], [2.889, 2.609, 8.198], [0.748, 9.654, 10.062], [10.44, 3.611, 10.719], [7.648, 4.606, 9.546], [6.654, 5.325, 5.74], [8.947, 3.93, 10.187], [2.307, 5.9, 5.478], [6.117, 7.909, 5.099], [4.915, 3.768, 11.046], [0.992, 3.598, 6.672], [4.603, 2.134, 11.102], [8.722, 7.001, 5.27], [8.172, 6.195, 12.745], [6.251, 1.048, 8.246], [8.091, 9.01, 7.552], [4.386, 4.598, 12.277], [3.432, 8.661, 8.124], [9.912, 7.734, 11.381], [2.257, 1.217, 10.216], [0.709, 1.144, 8.12], [6.395, 4.017, 10.4], [4.889, 4.062, 7.252], [8.397, 7.008, 11.353], [2.571, 5.163, 7.953], [4.986, 8.916, 5.724], [10.274, 5.799, 14.539], [1.611, 0.218, 9.13], [2.14, 5.525, 13.659], [0.806, 8.001, 5.232], [0.138, 6.085, 6.896], [6.625, 2.439, 6.101], [7.818, 1.726, 13.031], [7.818, 1.434, 10.335], [7.342, 0.807, 15.402], [10.091, 2.207, 11.605], [7.947, 6.179, 10.004], [3.577, 8.484, 11.273], [2.778, 10.134, 8.117], [0.901, 4.639, 14.315], [1.266, 2.675, 8.007], [3.678, 4.028, 8.318], [6.469, 0.862, 6.621], [4.997, 8.108, 11.974], [6.215, 9.153, 11.839], [6.513, 9.961, 13.208], [7.447, 4.266, 7.881], [7.717, 10.283, 6.565], [4.834, 8.659, 7.33], [3.55, 8.438, 5.037], [6.948, 0.333, 9.532], [1.484, 5.181, 6.727], [7.299, 7.582, 7.315], [0.778, 4.599, 11.634], [7.91, 9.613, 9.026], [9.243, 10.32, 11.776], [5.354, 0.035, 5.696], [3.469, 10.076, 11.673], [2.321, 7.546, 5.659], [7.976, 9.626, 17.407], [9.838, 0.73, 14.918], [3.739, 4.301, 22.912], [6.185, 7.795, 22.959], [5.169, 0.779, 19.103], [6.504, 6.043, 21.147], [7.621, 0.796, 21.427], [0.163, 3.165, 14.165], [3.784, 6.04, 20.951], [7.727, 5.886, 17.241], [2.666, 7.748, 19.233], [9.038, 9.543, 20.95], [7.622, 4.294, 21.433], [8.992, 7.796, 22.908], [3.738, 0.796, 22.902], [2.373, 7.792, 21.429], [6.18, 0.791, 22.952], [1.375, 7.782, 17.491], [2.647, 9.526, 17.41], [2.681, 4.282, 19.331], [9.383, 9.552, 18.843], [7.889, 7.738, 19.172], [8.986, 0.798, 22.904], [5.247, 7.727, 18.986], [1.313, 4.283, 17.727], [10.286, 6.043, 22.536], [2.728, 5.928, 17.42], [2.373, 4.295, 21.433], [5.038, 9.541, 22.531], [6.503, 2.546, 21.145], [1.258, 9.544, 21.149], [6.186, 4.275, 16.806], [5.21, 2.26, 17.057], [6.184, 4.29, 22.963], [7.876, 7.875, 15.468], [9.032, 2.549, 20.951], [5.035, 6.042, 22.539], [2.37, 0.795, 21.432], [3.783, 2.551, 20.953], [9.167, 5.983, 18.806], [7.624, 7.793, 21.433], [3.998, 2.505, 18.829], [1.254, 6.043, 21.142], [10.29, 2.822, 16.975], [4.629, 4.205, 15.514], [10.426, 7.838, 19.022], [9.121, 2.639, 18.843], [8.99, 4.301, 22.909], [3.786, 9.541, 20.946], [1.253, 2.544, 21.142], [2.644, 0.772, 19.249], [0.121, 9.43, 16.996], [5.166, 4.328, 18.61], [10.412, 4.231, 19.156], [1.492, 0.678, 17.433], [7.865, 0.872, 19.271], [10.285, 9.543, 22.538], [4.114, 6.068, 18.89], [0.935, 7.791, 22.959], [0.929, 0.795, 22.96], [5.035, 2.544, 22.538], [7.754, 2.588, 17.248], [0.933, 4.291, 22.959], [7.933, 4.291, 19.343], [3.742, 7.794, 22.901], [4.082, 9.499, 18.827], [10.284, 2.544, 22.536], [6.716, 7.807, 17.424], [10.412, 0.85, 18.765], [6.572, 0.758, 17.602], [6.509, 9.542, 21.139], [9.032, 6.046, 20.95], [8.944, 2.479, 15.459], [2.148, 7.516, 15.473], [2.627, 5.371, 11.731], [0.164, 6.017, 17.352], [5.232, 6.362, 16.718], [1.806, 4.386, 15.682], [5.197, 1.613, 14.086], [8.336, 6.084, 14.709], [1.535, 7.632, 13.581], [2.501, 7.464, 11.883], [2.122, 1.024, 15.397], [7.679, 4.191, 15.163], [3.94, 2.273, 15.377], [5.475, 9.533, 17.236], [2.519, 2.534, 17.446], [8.836, 9.669, 15.642], [1.029, 1.056, 13.798], [0.833, 9.502, 12.888], [7.476, 8.301, 11.427], [3.377, 5.815, 15.474]]}, "structure_after_r2SCAN": {"cell_angstrom": [10.5, 10.5, 28.0], "elements": "Si Si O O Si O O Si O Si Si Si O O O O Si Si O O O O Si O O O O O Si O Si O O O O O Si O Si O Si O O O O O O O O O Si O Si Si Si Si O Si O O O O O Si Si O O O O O O Si O O O O O O Hf O O O O O Hf O O Hf O Hf O O Hf O O O Hf Hf O Hf Hf O O Hf O O O O Hf Hf O Hf Hf Hf O O O O Hf O O O O O O O Hf O Hf Hf O O Hf O O O O Hf Hf Hf O Hf O O Zr O Mg O O O O Zr Mg O O O Mg O O Mg Zr O O Zr", "tags": "10011110111001011101001010100101101010011100011111101000111000010011101011221221211222222111112112122221121222212121111222111111212221212121112211111111111111111111", "positions_angstrom": [[6.652, 0.674, 13.7], [10.06, 7.42, 6.136], [2.42, 7.739, 7.274], [3.708, 8.224, 9.632], [10.435, 9.074, 11.269], [0.749, 3.449, 9.328], [3.97, 4.38, 9.866], [6.4, 3.985, 6.682], [5.9, 10.065, 10.55], [3.325, 1.182, 11.416], [8.738, 1.121, 11.54], [7.18, 6.887, 5.829], [9.618, 8.591, 7.188], [2.579, 1.876, 12.663], [2.889, 2.609, 8.198], [0.745, 9.544, 9.912], [10.446, 3.386, 10.72], [7.709, 4.478, 9.501], [6.654, 5.325, 5.74], [8.974, 3.794, 10.23], [2.307, 5.9, 5.478], [6.117, 7.909, 5.099], [5.021, 3.669, 11.004], [0.992, 3.598, 6.672], [4.619, 2.071, 10.973], [8.722, 7.001, 5.27], [8.208, 5.934, 12.511], [6.251, 1.048, 8.246], [8.091, 9.01, 7.552], [4.639, 4.569, 12.231], [3.432, 8.661, 8.124], [9.888, 7.544, 11.135], [2.223, 1.171, 10.217], [0.709, 1.144, 8.12], [6.442, 3.864, 10.281], [4.889, 4.062, 7.252], [8.393, 6.815, 11.187], [2.571, 5.163, 7.953], [4.986, 8.916, 5.724], [10.495, 5.62, 13.967], [1.599, 0.189, 9.104], [2.329, 5.33, 13.226], [0.806, 8.001, 5.232], [0.138, 6.085, 6.896], [6.625, 2.439, 6.101], [7.891, 1.534, 12.878], [7.799, 1.369, 10.264], [7.422, 0.553, 15.134], [10.167, 1.89, 11.385], [8.026, 6.037, 9.804], [3.537, 8.469, 11.236], [2.778, 10.134, 8.117], [0.994, 4.316, 13.59], [1.266, 2.675, 8.007], [3.678, 4.028, 8.318], [6.469, 0.862, 6.621], [4.923, 8.047, 11.966], [6.228, 8.957, 11.719], [6.712, 9.685, 13.059], [7.447, 4.266, 7.881], [7.717, 10.283, 6.565], [4.834, 8.659, 7.33], [3.55, 8.438, 5.037], [6.906, 0.271, 9.507], [1.484, 5.181, 6.727], [7.299, 7.582, 7.315], [0.796, 4.239, 11.805], [7.904, 9.582, 9.02], [9.18, 10.072, 11.555], [5.354, 0.035, 5.696], [3.398, 10.048, 11.67], [2.321, 7.546, 5.659], [8.127, 9.267, 16.992], [9.908, 0.391, 14.524], [3.937, 3.918, 22.447], [6.382, 7.412, 22.495], [5.317, 0.408, 18.682], [6.702, 5.66, 20.683], [7.819, 0.412, 20.963], [0.106, 2.875, 13.83], [3.981, 5.657, 20.487], [7.94, 5.551, 16.763], [2.845, 7.335, 18.757], [9.236, 9.16, 20.486], [7.819, 3.912, 20.969], [9.19, 7.413, 22.444], [3.936, 0.413, 22.438], [2.57, 7.41, 20.965], [6.377, 0.408, 22.488], [1.56, 7.394, 17.028], [2.783, 9.159, 17.008], [2.84, 3.886, 18.833], [9.551, 9.145, 18.4], [8.067, 7.364, 18.729], [9.184, 0.414, 22.439], [5.412, 7.366, 18.563], [1.478, 3.892, 17.161], [10.484, 5.66, 22.072], [2.87, 5.508, 16.915], [2.57, 3.912, 20.969], [5.235, 9.158, 22.066], [6.701, 2.162, 20.681], [1.456, 9.161, 20.685], [6.333, 3.92, 16.411], [5.398, 1.923, 16.654], [6.381, 3.907, 22.498], [8.058, 7.554, 15.062], [9.229, 2.166, 20.487], [5.233, 5.659, 22.074], [2.567, 0.412, 20.967], [3.98, 2.168, 20.488], [9.367, 5.601, 18.34], [7.822, 7.41, 20.968], [4.165, 2.158, 18.372], [1.451, 5.66, 20.678], [10.505, 2.354, 16.567], [4.748, 3.849, 15.155], [10.601, 7.427, 18.558], [9.328, 2.268, 18.408], [9.188, 3.918, 22.444], [3.983, 9.158, 20.482], [1.45, 2.161, 20.677], [2.803, 0.445, 18.794], [0.265, 9.049, 16.545], [5.349, 3.959, 18.22], [10.618, 3.874, 18.645], [1.627, 0.312, 17.048], [8.049, 0.505, 18.837], [10.483, 9.16, 22.074], [4.268, 5.693, 18.397], [1.132, 7.408, 22.494], [1.126, 0.412, 22.496], [5.232, 2.161, 22.074], [7.932, 2.28, 16.881], [1.131, 3.908, 22.495], [8.133, 3.934, 18.889], [3.94, 7.411, 22.437], [4.255, 9.127, 18.375], [10.481, 2.161, 22.072], [6.862, 7.453, 17.025], [10.576, 0.439, 18.374], [6.737, 0.407, 17.222], [6.706, 9.159, 20.675], [9.23, 5.662, 20.486], [9.049, 2.166, 15.077], [2.307, 7.188, 15.088], [2.987, 5.408, 11.436], [0.286, 5.63, 16.805], [5.419, 5.977, 16.364], [1.911, 4.005, 15.053], [5.221, 1.286, 13.734], [8.575, 5.743, 14.481], [1.418, 7.224, 13.347], [2.461, 7.367, 11.653], [2.209, 0.546, 15.021], [7.814, 3.854, 14.778], [3.94, 1.984, 15.023], [5.637, 9.174, 16.805], [2.734, 2.159, 16.905], [9.036, 9.288, 15.269], [1.096, 0.723, 13.502], [0.802, 9.227, 12.657], [7.367, 8.024, 11.181], [3.504, 5.424, 14.943]]}, "run_times": ["melt and quench of 2 cells with the learned potential PET-MAD, 64 runs (164 atoms): 2,145 to 4,724 s each on 4 vCPUs (AMD EPYC, Intel Xeon).", "r²SCAN relaxation, 127 runs (164 atoms): 98 to 1,416 s each on 16 vCPUs (AMD EPYC, Intel Xeon).", "HSE06 single point, 4 runs (164 atoms): 370 to 740 s each on 16 vCPUs (AMD EPYC, Intel Xeon)."]}